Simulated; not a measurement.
{"formula": "Sr2TbAlSe5", "space_group": "Cmc2_1", "property": "point defect", "of": {"defect": "Al on Tb's site"}, "method": {"name": "HSE06 supercell at one k-point, with the atoms held where r²SCAN+rVV10 left them after a search in PBEsol, and corrected for its size", "program": "VASP 6.6.1, with our DFT code for the band gap and the permittivities, and pydefect 0.10.1 for the correction", "known_error": "This sort of defect wasn't checked systematically, but donors' levels deeper than 0.1 eV were 0.3 eV from measured ones on average, and anion vacancies' 0.5 eV; it binds localised holes less deeply than our study in r²SCAN, by up to 2 eV in the widest gaps."}, "notes": ["Charges from +2 to −2 were calculated, in a supercell of 54 atoms whose images lie 11.0 Å apart. There, at one mean-value k-point, away from Γ, VASP relaxed 19 defect structures with PBEsol, and then, with r²SCAN+rVV10, the best at each charge that the defect held. A relaxation stops, often at its first step in the second functional, once it is predicted to gain under 4 meV more in the first or 8 meV in the second, and that gain is counted. One that runs out of steps may have up to 50 meV left. The size correction (after Kumagai and Oba) uses a static permittivity of 12.5 to 13.1 by axis.", "An electron that might trap itself beside it wasn't sought. This Al has no valence electron left to give once the defect's charge is 0, so at +2 the further holes are on the host's atoms. Only the nearest neighbours are listed, so longer bonds may be left out.", "The remaining notes are on the crystal's structure and ground state.", "Tb is calculated as trivalent, with its 4f electrons held in the core, so their moment and levels are left out. Its PAW file is pslibrary's, regenerated with an added f projector that was set by agreement with VASP.", "The gap in r²SCAN+rVV10 is usually too narrow, but the 4f levels that are left out, above all Pr's and Tb's, can really lie inside a wide gap, and make the real one narrower still."], "caution": "Some of these results are doubtful; see the notes after them.", "values": {"host_band_gap_eV": 2.46, "stable_charges": [2, 0], "further_charges_may_be_stable": true, "transition_levels": [{"charges": "+2/0", "above_valence_band_eV": 0.08, "below_conduction_band_eV": 2.38}]}, "structure": {"cell": {"a": 4.088, "b": 18.367, "c": 12.823}, "sites": [["Sr", "4a", 0, 0.1168, 0], ["Sr", "4a", 0, 0.1248, 0.3561], ["Tb", "4a", 0, 0.2064, 0.655], ["Al", "4a", 0, 0.4425, 0.2549], ["Se", "4a", 0, 0.0423, 0.6505], ["Se", "4a", 0, 0.2941, 0.0053], ["Se", "4a", 0, 0.3166, 0.3137], ["Se", "4a", 0, 0.356, 0.6761], ["Se", "4a", 0, 0.4975, 0.9148]], "relaxed_in": "r²SCAN+rVV10", "starting_structure": "a calculated one from the Alexandria database"}, "ground_state": {"method": "r²SCAN+rVV10", "program": "our DFT code", "energy_above_hull_meV_per_atom": 8, "magnetic_order_without_4f_moments": "none"}, "notes_on_the_results": {"notes": ["VASP then ran HSE06 on five of the defect's structures and on the perfect cell, with the atoms held. Those are the states that were stable in r²SCAN or might become so, and the hybrid hasn't tested any other charge. The valence-band top is the perfect cell's highest level, moved by r²SCAN's step from its k-point to the true top, and the gap of 2.5 eV is HSE06's by our DFT code. The 4f electrons of Tb are held in the core, so any band edge, level or trapping that they would bring is left out.", "As the Fermi level rises through the gap, the defect's charge goes from +2 to 0. (+2/0) lies 0.08 eV above the valence-band top and 2.38 eV below the conduction-band bottom. It takes more than one electron at once, but there the charge +1 lies 0.10 eV higher, so near that a negative U isn't shown. No negative state was found to be stable in the gap (though the crossing (0/−1) lies only 0.12 eV inside the conduction band).", "Counting from the valence-band top, the study from r²SCAN+rVV10's energies, in the same gap, has (+1/0) at 0.25 eV. That study's energy at a charge of +1 isn't plain r²SCAN's, whose self-interaction tends to spread a carrier. The trapped hole's energy is taken from its orbital, as calculated in the same structure without that carrier.", "At a charge of 0, it has 6 Se at 2.47 to 3.09 Å, where Tb had 6 Se at 2.76 to 3.01 Å. At a charge of +2, it has 6 Se at 2.47 to 2.89 Å, where Tb had 6 Se at 2.76 to 3.01 Å, and lies 0.5 Å off the site, and 2 Se atoms have moved 0.8 to 0.9 Å towards the defect's site, and two Se have formed a bond of 2.45 Å.", "That near the valence-band top, and at so high a charge, (+2/0) may not lie in the gap at all, given the error of the correction for the cell's size.", "HSE06 often makes so wide a gap too narrow, by a few tenths of an eV or, in the widest, by over 2 eV, so levels may lie further from one edge or both than is given, and one just inside the true gap may be missed."]}, "run_times": {"this_property": ["Our DFT code, r²SCAN single point, 2 runs (18 atoms): 32 s (20 k-points) and 84 s (80 k-points) on 4 vCPUs (Intel Xeon).", "Our DFT code, r²SCAN single point with band energies (18 atoms, 20 k-points, bands at 48 k-points): 29 s on 16 vCPUs (Intel Xeon).", "Our DFT code, r²SCAN single point with band energies, 2 runs (18 atoms): 26 s (20 k-points, bands at 9 k-points) and 61 s (81 k-points, bands at 4 k-points) on 4 vCPUs (Intel Xeon).", "Our DFT code, HSE06 single point (18 atoms, 20 k-points): 3.3 min on 16 vCPUs (Intel Xeon).", "Our DFT code, r²SCAN DFPT Γ-point phonons, permittivity and Born charges with their ground state (18 atoms, 40 k-points, 384-point k-mesh for the field's response in a reduced basis): 40 min on 16 vCPUs (Intel Xeon).", "pydefect, finite-size charge corrections, 36 runs: 1 to 6 s each on 4 vCPUs, summing to 1.7 min.", "Its runs, timed or not, include those on the perfect crystal, and the semilocal search for the defect's structures."]}}